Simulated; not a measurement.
{"material": "Im-3m Cs(110) on Pm-3m YZn(110)", "family": "joints between two conductors", "design": {"substrate": "YZn", "film": "Cs", "fit": 1}, "method": "One abrupt interface between two stoichiometric slabs in vacuum, at 0 K, with the film strained to the substrate. Indices are on the axes of each space group's standard setting. Each crystal was relaxed beforehand in r²SCAN+rVV10 in VASP. The learned potential PET-MAD ranked its faces and endings, and with D3 chose the arrangement, and but for magnetic metals and some other magnets set the film's thinning and inner displacements and each slab's far face, which DFT holds as they are. r²SCAN+rVV10 in our DFT code (PAW, 480 eV, dipole correction) relaxed up to 6 Å on each side of the interface, and the same atoms of each slab alone, for up to three pairs of endings. The values are those of the pair with the highest work of separation less the cost of its two cuts, which is the potential's less what the bare slabs gain in DFT.", "check_against_measurements": {"summary": "The works were compared with published values for 30 pairs. The 6 pairs of solid elements, whose values rest on estimated surface energies, were 0.27 J/m² off (root mean square), but the 24 of a metal on a carbide, nitride or boride, mostly measured as liquid drops and then raised by 28% (the median by which the solid metals' calculated surface energies exceed their liquids' measured surface tensions), were 1.3 J/m² too high on average, and their differences hardly beat predicting none (1.15 against 1.26 J/m²). The work functions of 41 faces, nearly all of elements, were 0.31 eV off, and 0.11 eV too low on average. Works between other compounds, and the distance, are unchecked. About a fifth of the library was added after this comparison: most of its magnets, ordered alloys and semimetals, every crystal of over 24 atoms, and those with Pr, Nd or a noble gas.", "properties": {"work of separation": {"bar": "missed, with an error in a change of 1.18 J/m², against a bar of 0.45 and 1.44 for predicting no change", "least_change_taken_as_resolved": "1.45 J/m²"}, "contact potential": {"bar": "missed, with an error in a change of 0.41 eV, against a bar of 0.30 and 0.82 for predicting no change", "least_change_taken_as_resolved": "0.45 eV"}}}, "warnings": ["Nothing tests how far the two crystals would react in time, or whether this interface could be grown. Other faces, endings or oxygen contents can give very different values."], "substrate": {"formula": "YZn", "space_group": "Pm-3m", "lattice_lengths_A": [3.553, 3.553, 3.553], "face": "(110)", "cells_in_the_ending": 1, "outer_planes_before_relaxing": "YZn, YZn at 2.5 Å", "on_the_relaxed_bare_face": "each element's outermost atom lies at a depth of 0.0 Å for Y and 0.1 Å for Zn", "bare_work_function_eV": 3.72}, "film": {"formula": "Cs", "space_group": "Im-3m", "lattice_lengths_A": [6.161, 6.161, 6.161], "face": "(110)", "cells_in_the_ending": 1, "outer_planes_before_relaxing": "Cs, Cs at 4.4 Å", "note": "The lattice lengths are the unstrained crystal's, and the bare levels the strained film's.", "bare_work_function_eV": 2.18}, "fit": "2 cells of Cs(110) on 3 of YZn(110), with [001] along [1-11], in 53.6 Å² and 36 atoms; the film is strained by −0.1% and −0.1% in the plane and +0.0% along its normal", "values": {"work_of_separation_J_per_m2": 0.68, "shortest_distance_across_A": 3.63, "contact_potential_eV": -1.54}, "standard_errors": {}, "definitions": {"work_of_separation_J_per_m2": "The energy to part the interface into two relaxed slabs, with the film still strained.", "shortest_distance_across_A": "The shortest distance between an atom of the substrate and one of the film.", "contact_potential_eV": "The film's work function less the substrate's, on the bare faces that join."}, "search": ["the learned potential PET-MAD, with D3's dispersion, relaxed 32 placings, and has a work of separation of 0.56 J/m² for this one", "YZn ends, before relaxing and in one cell of its face, in YZn, YZn at 2.5 Å"], "other_endings": [], "bonding": "shortest distance across 3.63 Å (Cs–Zn, the film's atom first); contacts within 1.17 times their covalent radii and 0.7 Å of both atoms' shortest: Cs–Zn 7.5 per nm² at 3.63–4.22 Å, Cs–Y 3.7 per nm² at 4.32–4.35 Å", "structure": {"cell_A": [[3.553, 5.025, 0.0], [-7.106, 5.025, 0.0], [0.0, 0.0, 35.84]], "symbols": "Y Zn Y Zn Y Zn Y Zn Y Zn Y Zn Y Zn Y Zn Y Zn Y Zn Y Zn Y Zn Y Zn Y Zn Y Zn Cs Cs Cs Cs Cs Cs", "substrate_atoms": 30, "positions_from_the_learned_potential_A": [[-3.56, 5.02, 6.79], [-1.78, 7.53, 6.84], [-3.55, 7.53, 9.28], [-1.77, 5.02, 9.23], [-3.55, 5.02, 11.77], [-1.78, 7.54, 11.77], [-3.57, 7.53, 14.29], [-1.77, 5.03, 14.32], [-3.58, 5.0, 16.78], [-1.76, 7.51, 16.7], [-3.56, 10.04, 6.79], [-5.33, 7.53, 6.84], [0.0, 2.51, 9.28], [-5.33, 5.02, 9.23], [0.0, 0.0, 11.77], [1.78, 2.51, 11.77], [0.03, 2.53, 14.28], [-5.33, 5.01, 14.29], [-3.55, 10.04, 16.73], [1.76, 2.51, 16.9], [-0.0, 5.02, 6.79], [-1.78, 2.51, 6.84], [0.0, 7.53, 9.28], [1.78, 5.02, 9.23], [0.0, 5.02, 11.77], [-1.78, 2.51, 11.77], [-3.55, 2.52, 14.24], [1.78, 5.05, 14.3], [0.01, 5.05, 16.78], [-1.77, 2.53, 16.66], [-1.64, 2.95, 29.05], [0.13, 5.46, 24.7], [-0.88, 2.5, 20.18], [-3.42, 7.97, 29.05], [-5.2, 5.46, 24.7], [-2.83, 7.52, 20.17]], "relaxed_positions_A": [[-3.56, 5.02, 6.79], [-1.78, 7.53, 6.84], [-3.55, 7.53, 9.28], [-1.77, 5.02, 9.23], [-3.55, 5.02, 11.77], [-1.78, 7.54, 11.77], [-3.57, 7.53, 14.28], [-1.77, 5.03, 14.31], [-3.57, 5.0, 16.73], [-1.76, 7.51, 16.67], [-3.56, 10.04, 6.79], [-5.33, 7.53, 6.84], [0.0, 2.51, 9.28], [-5.33, 5.02, 9.23], [0.0, 0.0, 11.77], [1.78, 2.51, 11.77], [0.02, 2.53, 14.27], [-5.33, 5.01, 14.27], [-3.55, 10.05, 16.68], [1.76, 2.51, 16.87], [-0.0, 5.02, 6.79], [-1.78, 2.51, 6.84], [0.0, 7.53, 9.28], [1.78, 5.02, 9.23], [0.0, 5.02, 11.77], [-1.78, 2.51, 11.77], [-3.55, 2.52, 14.22], [1.78, 5.05, 14.28], [0.01, 5.05, 16.73], [-1.78, 2.53, 16.65], [-1.61, 2.93, 29.05], [0.16, 5.45, 24.7], [-0.87, 2.5, 20.16], [-3.39, 7.96, 29.05], [-5.17, 5.45, 24.7], [-2.85, 7.54, 20.15]], "largest_force_eV_per_A": 0.017}, "run_times": ["structure search with the learned potential PET-MAD and D3 (36 atoms): 78 s on 16 vCPUs (AMD EPYC).", "r²SCAN+rVV10 relaxation of a slab in our DFT code, 2 runs (6 to 36 atoms): 35 to 227 s each on 16 vCPUs (Intel Xeon).", "r²SCAN+rVV10 single point of a slab in our DFT code, 2 runs (6 to 36 atoms): 33 to 221 s each on 16 vCPUs (Intel Xeon).", "r²SCAN+rVV10 relaxation of a slab in our DFT code (30 atoms): 46 s on 16 vCPUs (Intel Xeon).", "r²SCAN+rVV10 single point of a slab in our DFT code (30 atoms): 40 s on 16 vCPUs (Intel Xeon)."]}